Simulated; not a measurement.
{"material": "amorphous SiO₂/largely crystalline HfO₂ with an oxide layer of 50% Ta and 50% Zr, at 10.9×10¹⁴ cations/cm²", "family": "thinner and thicker dipole layers between amorphous silica and largely crystalline hafnia", "design": {"dopant": "Ta", "codopant": "Zr", "share": 50, "cations": 12}, "added_cations_1e14_per_cm2": {"Ta": 5.44, "Zr": 5.44}, "method": "Learned potentials made this structure. NEP89 quenched the two films, and PET-MAD relaxed them, and then, with every mass set to 25 u, melted the middle of the stack at 5000 K, held it at 3200 K for 4.5 ps, cooled it to 1400 K in 9 ps and then to 100 K, and relaxed it. r²SCAN at 500 eV (PAW, Γ point, dipole correction) then relaxed it for up to 12 steps, towards 0.12 eV/Å. Atoms tagged 0 stayed where the potentials put them, and those tagged 2 moved as one body. The undoped stacks' and crystalline oxides' values were calculated beforehand in the DFT code, with the same PAW files. A threshold shift is the vacuum step of a blank, which is the same stack with a layer of HfO₂, less this stack's. The blank's layer has as many cations as this one. What HSE06 adds to the blank is taken from a blank with eight. No cell was tested for whether bonds still join the silica to the hafnia.", "check_against_measurements": "At this dose the method failed its check. With La, Al and Y, mean shifts from the blank were 0.37 V off, where predicting no shift gives 0.29, though the three came out in the measured order. From the stack with no layer, which wasn't the check's zero, they were 0.20 V off. The measured values were interpolated or scaled from other doses, and the other elements and quantities are unchecked at this one. Measured with Ta alone, in other stacks: about +0.1 V from a cap of unknown dose (Sato et al., VLSI Symposium 2008). No measured shift was compared for Zr.", "limits": "There is no silicon channel, gate metal or fixed charge, and the layer was put at the interface by hand. The potentials have no explicit long-range electrostatics. PET-MAD's energies favour large dipoles more than r²SCAN's do, so it probably exaggerates differences between layers. The slab's free faces can set its gap. The melt's height is fixed by an assumed volume for each oxide, which the added thickness mostly repeats.", "note": "This is one small glass. Its step scatters from glass to glass by 0.6 to 1.2 V, depending on the layer, so only the mean of many is a prediction. A state's shares are as the DFT code divides it among the atoms, and another division would give other shares.", "zero_of_the_shifts": "The blank only adds HfO₂ to HfO₂, which should shift nothing, yet its vacuum step lies 0.41 ± 0.05 V from that of the stack with no layer, for an unknown cause. So the zero of these shifts is unsure by about that much, and those from the blank were mostly more negative than the measured ones. This layer's mean shift is negative from the blank and positive from the stack with no layer, so the calculation doesn't show which way it moves a threshold.", "threshold_shift_of_all_cells_V": {"mean": -0.177, "standard_error": 0.065, "cells": 128, "mean_from_the_stack_with_no_layer": 0.232}, "r2SCAN": {"vacuum_step_hafnia_less_silica_eV": -1.437, "slab_gap_eV": 3.502, "highest_filled_state_shares": {"O": 0.92, "Si": 0.08, "Hf": 0.0, "Ta": 0.0, "Zr": 0.0}, "lowest_empty_state_shares": {"O": 0.36, "Si": 0.01, "Hf": 0.01, "Ta": 0.49, "Zr": 0.13}, "threshold_shift_V": -0.486, "largest_force_left_eV_per_angstrom": 0.705, "dopants": {"Ta": {"effective_coordination_number": 4.82, "oxygen_bond_angstrom": 1.93, "share_of_its_oxygens_on_Si": 0.25, "share_of_its_oxygens_on_Hf": 0.29}, "Zr": {"effective_coordination_number": 5.0, "oxygen_bond_angstrom": 2.071, "share_of_its_oxygens_on_Si": 0.36, "share_of_its_oxygens_on_Hf": 0.28}}, "Si_O_Si_bridges": 40, "oxygens_on_one_Si": 15, "O_O_bonds": 0}, "structure_from_the_learned_potentials": {"cell_angstrom": [10.5, 10.5, 31.0], "elements": "O O O O O O Si O Si Si Si O O O O O Si Si Si O O O O O O Si Si Si O O O Si O O O O Si O O O O Si O O O O Si Si O O Si Si O O Si O O O O O Si Si Si Si O O O Si O O O Si O O Hf O O Hf Hf Hf O O O Hf O O O O Hf O O O Hf O O Hf O O O O Hf O Hf O O Hf O O O O O O Hf Hf Hf O Hf Hf O O O Hf Hf O Hf O O O Hf O Hf O O O O O O O O Hf Hf O O Hf O Ta O O O Ta O O O O O Ta O O O Zr O Zr Zr O O O O O O O Ta O Ta O O O O Zr O Zr O Zr Ta", "tags": "010001100100101110101101100111011110100001101111011100001100000110101010222211121121122122122121222111221222211122111111122211121211212121222211111111111111111111111111111111111111111", "positions_angstrom": [[2.609, 7.785, 8.292], [9.202, 3.49, 13.938], [5.663, 5.964, 8.509], [4.306, 8.141, 6.344], [8.296, 1.01, 6.181], [4.383, 1.702, 15.82], [7.671, 0.249, 11.574], [8.242, 5.737, 7.504], [5.286, 4.387, 8.443], [1.32, 2.731, 11.856], [10.488, 8.053, 6.458], [6.395, 3.799, 7.434], [4.612, 4.787, 12.529], [2.153, 3.563, 5.724], [5.414, 3.962, 10.03], [8.96, 0.152, 10.563], [5.567, 3.773, 11.656], [8.825, 5.439, 6.018], [9.828, 7.024, 9.37], [3.838, 4.085, 7.781], [4.266, 1.262, 9.709], [3.093, 7.515, 10.883], [0.274, 1.742, 6.014], [7.91, 1.536, 12.513], [5.14, 8.459, 13.149], [6.728, 1.001, 6.511], [0.624, 3.317, 6.258], [1.026, 0.266, 13.51], [8.188, 7.216, 9.509], [8.541, 2.702, 9.55], [6.477, 1.127, 8.139], [5.52, 0.396, 9.22], [0.576, 7.494, 10.358], [6.403, 0.121, 10.549], [6.938, 2.729, 14.724], [6.797, 8.0, 7.528], [0.692, 4.428, 9.29], [1.538, 8.068, 5.94], [9.853, 0.628, 8.208], [2.889, 5.972, 6.269], [6.051, 10.086, 6.087], [2.07, 7.083, 9.701], [2.829, 2.528, 11.392], [4.785, 4.361, 5.364], [3.59, 10.473, 11.911], [1.98, 5.454, 9.444], [3.968, 1.417, 11.303], [9.108, 1.302, 9.445], [9.567, 6.902, 5.72], [0.631, 3.347, 10.513], [6.489, 9.127, 13.729], [8.017, 7.794, 16.005], [9.976, 4.324, 5.688], [4.895, 9.647, 8.408], [7.15, 6.618, 8.321], [6.222, 2.207, 5.527], [7.036, 5.441, 18.39], [9.93, 5.412, 9.404], [7.487, 4.775, 5.255], [0.604, 3.731, 7.812], [3.409, 4.463, 6.247], [5.507, 8.925, 7.09], [6.265, 3.812, 5.813], [7.805, 2.931, 13.335], [0.744, 4.434, 17.085], [0.049, 7.833, 8.11], [1.305, 3.659, 13.177], [2.859, 7.511, 6.708], [8.219, 6.172, 16.035], [9.984, 9.557, 6.109], [7.534, 9.477, 12.541], [9.77, 0.587, 6.601], [8.833, 3.601, 23.731], [1.84, 8.852, 23.738], [7.084, 10.266, 24.216], [3.584, 1.206, 25.745], [0.148, 2.224, 21.701], [5.27, 3.499, 21.563], [1.846, 3.554, 21.614], [5.335, 2.353, 25.319], [1.462, 7.592, 19.8], [4.291, 9.221, 15.892], [3.589, 8.897, 25.696], [10.448, 0.668, 20.234], [7.053, 3.972, 12.317], [1.837, 6.13, 23.928], [7.086, 6.457, 25.74], [10.49, 10.197, 18.233], [7.085, 5.016, 24.215], [1.836, 3.602, 23.734], [8.204, 0.719, 16.447], [5.338, 3.599, 23.732], [3.585, 10.265, 24.22], [5.148, 5.072, 20.324], [8.835, 8.85, 23.734], [6.964, 6.163, 20.32], [0.087, 6.456, 25.743], [5.334, 0.878, 23.931], [7.086, 1.207, 25.741], [5.247, 10.076, 19.939], [0.164, 6.123, 20.485], [5.49, 5.174, 15.673], [8.834, 2.354, 25.316], [3.587, 3.648, 25.69], [3.556, 7.49, 21.416], [1.838, 7.601, 25.32], [1.836, 0.88, 23.93], [0.085, 1.208, 25.743], [3.587, 6.455, 25.741], [3.294, 2.239, 21.22], [7.03, 8.237, 17.223], [0.034, 4.79, 22.073], [0.086, 10.267, 24.219], [3.586, 5.016, 24.215], [8.82, 8.543, 21.651], [0.147, 1.952, 16.605], [3.59, 6.322, 19.669], [3.72, 1.124, 19.61], [7.234, 4.754, 21.828], [3.583, 7.947, 18.37], [3.608, 9.936, 22.138], [5.336, 7.602, 25.316], [1.836, 2.353, 25.318], [0.085, 8.898, 25.694], [5.244, 8.725, 21.584], [5.924, 0.372, 17.594], [7.164, 2.26, 21.893], [8.836, 0.877, 23.928], [1.893, 8.79, 21.622], [5.334, 8.85, 23.732], [7.07, 0.854, 20.478], [6.994, 7.548, 21.858], [5.336, 6.128, 23.926], [8.693, 9.96, 20.228], [7.083, 8.899, 25.691], [8.744, 1.96, 19.879], [7.086, 3.65, 25.693], [9.621, 4.415, 19.696], [0.083, 3.649, 25.69], [0.085, 5.017, 24.216], [8.836, 7.602, 25.32], [8.836, 6.129, 23.929], [0.094, 10.015, 22.007], [8.926, 3.328, 21.522], [1.361, 9.159, 13.294], [7.194, 4.732, 16.755], [3.414, 2.556, 18.221], [3.567, 4.554, 22.212], [5.982, 3.112, 17.124], [9.991, 0.196, 16.379], [3.18, 10.485, 17.894], [10.219, 0.33, 14.462], [0.894, 2.249, 19.231], [0.137, 7.508, 21.952], [1.351, 7.322, 16.966], [10.28, 3.332, 18.125], [0.243, 5.956, 14.617], [2.861, 7.098, 14.124], [3.001, 4.167, 15.39], [5.336, 8.965, 17.993], [8.631, 3.561, 17.062], [4.057, 5.463, 14.282], [0.356, 4.055, 14.872], [0.74, 1.233, 12.228], [8.85, 7.021, 20.154], [7.207, 8.019, 14.631], [5.495, 2.128, 20.014], [6.934, 10.071, 22.068], [6.257, 0.006, 14.613], [2.346, 0.802, 14.32], [3.233, 0.182, 15.937], [1.441, 9.734, 16.153], [4.11, 3.709, 16.961], [9.472, 8.57, 15.932], [5.214, 2.208, 11.999], [5.6, 7.564, 19.72], [1.952, 5.043, 20.18], [1.732, 8.898, 18.176], [1.925, 10.226, 20.104], [0.981, 7.689, 15.136], [3.897, 5.227, 17.946], [3.269, 8.59, 12.502], [6.408, 1.309, 15.982]]}, "structure_after_r2SCAN": {"cell_angstrom": [10.5, 10.5, 31.0], "elements": "O O O O O O Si O Si Si Si O O O O O Si Si Si O O O O O O Si Si Si O O O Si O O O O Si O O O O Si O O O O Si Si O O Si Si O O Si O O O O O Si Si Si Si O O O Si O O O Si O O Hf O O Hf Hf Hf O O O Hf O O O O Hf O O O Hf O O Hf O O O O Hf O Hf O O Hf O O O O O O Hf Hf Hf O Hf Hf O O O Hf Hf O Hf O O O Hf O Hf O O O O O O O O Hf Hf O O Hf O Ta O O O Ta O O O O O Ta O O O Zr O Zr Zr O O O O O O O Ta O Ta O O O O Zr O Zr O Zr Ta", "tags": "010001100100101110101101100111011110100001101111011100001100000110101010222211121121122122122121222111221222211122111111122211121211212121222211111111111111111111111111111111111111111", "positions_angstrom": [[2.609, 7.785, 8.292], [9.131, 3.397, 13.73], [5.663, 5.964, 8.509], [4.306, 8.141, 6.344], [8.296, 1.01, 6.181], [4.073, 1.615, 15.592], [7.577, 0.254, 11.527], [8.242, 5.737, 7.504], [5.286, 4.387, 8.443], [1.256, 2.874, 11.785], [10.488, 8.053, 6.458], [6.395, 3.799, 7.434], [4.334, 4.706, 12.318], [2.153, 3.563, 5.724], [5.392, 3.887, 9.979], [8.876, 0.165, 10.536], [5.407, 3.71, 11.594], [8.825, 5.439, 6.018], [9.805, 7.058, 9.365], [3.838, 4.085, 7.781], [4.205, 1.3, 9.589], [3.109, 7.412, 10.801], [0.274, 1.742, 6.014], [7.723, 1.548, 12.455], [4.941, 8.64, 12.846], [6.728, 1.001, 6.511], [0.624, 3.317, 6.258], [0.796, 0.287, 13.28], [8.17, 7.246, 9.512], [8.512, 2.714, 9.495], [6.477, 1.127, 8.139], [5.475, 0.422, 9.185], [0.566, 7.491, 10.359], [6.3, 0.136, 10.536], [6.772, 2.847, 14.654], [6.797, 8.0, 7.528], [0.631, 4.468, 9.251], [1.538, 8.068, 5.94], [9.853, 0.628, 8.208], [2.889, 5.972, 6.269], [6.051, 10.086, 6.087], [2.038, 7.059, 9.651], [2.688, 2.554, 11.171], [4.785, 4.361, 5.364], [3.273, 10.486, 11.693], [1.941, 5.448, 9.382], [3.793, 1.405, 11.159], [9.067, 1.309, 9.417], [9.567, 6.902, 5.72], [0.477, 3.488, 10.524], [6.252, 9.213, 13.556], [7.667, 7.706, 15.779], [9.976, 4.324, 5.688], [4.895, 9.647, 8.408], [7.15, 6.618, 8.321], [6.222, 2.207, 5.527], [6.44, 5.374, 17.886], [9.883, 5.456, 9.343], [7.487, 4.775, 5.255], [0.604, 3.731, 7.812], [3.409, 4.463, 6.247], [5.507, 8.925, 7.09], [6.265, 3.812, 5.813], [7.657, 2.944, 13.25], [0.11, 4.493, 16.926], [0.049, 7.833, 8.11], [1.471, 3.897, 13.062], [2.859, 7.511, 6.708], [7.743, 6.062, 15.657], [9.984, 9.557, 6.109], [7.457, 9.489, 12.502], [9.77, 0.587, 6.601], [8.348, 3.508, 23.304], [1.356, 8.759, 23.311], [6.599, 10.172, 23.789], [3.099, 1.113, 25.318], [-0.381, 2.11, 21.379], [4.761, 3.393, 21.174], [1.326, 3.444, 21.165], [4.85, 2.26, 24.892], [0.948, 7.554, 19.435], [4.005, 9.117, 15.585], [3.104, 8.804, 25.269], [9.991, 0.596, 19.879], [6.862, 3.983, 12.277], [1.352, 6.037, 23.501], [6.602, 6.363, 25.313], [10.133, 10.152, 17.888], [6.6, 4.922, 23.788], [1.351, 3.509, 23.306], [7.903, 0.629, 16.147], [4.854, 3.506, 23.305], [3.1, 10.172, 23.792], [4.71, 4.957, 19.937], [8.35, 8.756, 23.307], [6.544, 6.019, 19.864], [-0.398, 6.363, 25.315], [4.849, 0.785, 23.503], [6.601, 1.114, 25.314], [4.816, 9.925, 19.575], [-0.34, 6.066, 20.11], [4.791, 4.813, 15.289], [8.35, 2.26, 24.889], [3.102, 3.554, 25.263], [3.08, 7.406, 21.051], [1.353, 7.508, 24.893], [1.351, 0.786, 23.503], [-0.4, 1.114, 25.316], [3.102, 6.361, 25.314], [2.832, 2.152, 20.931], [6.742, 8.134, 17.05], [-0.44, 4.696, 21.663], [-0.399, 10.173, 23.792], [3.101, 4.922, 23.787], [8.316, 8.455, 21.232], [-0.241, 1.966, 16.322], [3.126, 6.171, 19.355], [3.262, 0.916, 19.417], [6.758, 4.646, 21.431], [3.17, 7.834, 18.083], [3.152, 9.88, 21.678], [4.852, 7.509, 24.889], [1.351, 2.259, 24.891], [-0.4, 8.805, 25.267], [4.806, 8.577, 21.192], [5.706, 0.263, 17.387], [6.726, 2.119, 21.468], [8.351, 0.784, 23.501], [1.418, 8.694, 21.227], [4.849, 8.757, 23.304], [6.621, 0.749, 20.021], [6.537, 7.398, 21.455], [4.852, 6.034, 23.499], [8.256, 9.887, 19.812], [6.598, 8.805, 25.264], [8.304, 1.885, 19.412], [6.601, 3.556, 25.265], [8.987, 4.391, 19.384], [-0.402, 3.556, 25.262], [-0.4, 4.924, 23.788], [8.351, 7.509, 24.892], [8.352, 6.036, 23.501], [-0.374, 9.915, 21.597], [8.419, 3.23, 21.153], [1.13, 9.187, 13.042], [6.667, 4.6, 16.267], [2.952, 2.373, 18.015], [3.059, 4.502, 21.758], [5.549, 2.981, 16.945], [9.687, 0.168, 16.061], [2.894, 10.342, 17.606], [9.936, 0.269, 14.163], [0.424, 2.303, 19.024], [-0.362, 7.411, 21.582], [1.028, 7.248, 16.597], [9.694, 3.278, 17.896], [-0.032, 5.845, 14.414], [2.518, 6.946, 13.805], [2.309, 3.849, 15.38], [4.964, 8.821, 17.684], [8.08, 3.46, 16.837], [3.232, 5.043, 13.894], [0.184, 3.972, 14.824], [0.552, 1.434, 12.148], [8.378, 6.983, 19.719], [6.786, 8.049, 14.489], [5.003, 1.984, 19.692], [6.49, 9.944, 21.629], [5.945, 0.105, 14.382], [2.072, 0.838, 14.126], [2.954, 0.088, 15.68], [1.128, 9.679, 15.853], [3.642, 3.536, 16.766], [9.137, 8.457, 15.646], [5.012, 2.157, 11.957], [5.18, 7.435, 19.353], [1.43, 4.987, 19.78], [1.365, 8.797, 17.83], [1.46, 10.164, 19.739], [0.612, 7.638, 14.791], [3.388, 5.099, 17.661], [3.076, 8.573, 12.341], [6.111, 1.307, 15.848]]}, "run_times": ["melt and quench of 2 cells with the learned potential PET-MAD, 64 runs (183 atoms): 2,191 to 5,471 s each on 4 vCPUs (AMD EPYC, Intel Xeon).", "r²SCAN relaxation, 128 runs (183 atoms): 156 to 1,100 s each on 16 vCPUs (AMD EPYC, Intel Xeon).", "HSE06 single point, 4 runs (183 atoms): 549 to 808 s each on 16 vCPUs (AMD EPYC)."]}